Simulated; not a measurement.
{"material": "amorphous SiO₂/largely crystalline HfO₂ with an oxide layer of 75% Ta and 25% Nb", "family": "dipole layers between amorphous silica and largely crystalline hafnia", "design": {"dopant": "Ta", "codopant": "Nb", "share": 25}, "added_cations_1e14_per_cm2": {"Nb": 1.81, "Ta": 5.44}, "method": "Learned potentials made this structure. NEP89 quenched the two films, and PET-MAD relaxed them, and then, with every mass set to 25 u, melted the middle of the stack at 5000 K, held it at 3200 K for 4.5 ps, cooled it to 1400 K in 9 ps and then to 100 K, and relaxed it. r²SCAN at 500 eV (PAW, Γ point, dipole correction) then relaxed it for up to 12 steps, towards 0.12 eV/Å. Atoms tagged 0 stayed where the potentials put them, and those tagged 2 moved as one body. The undoped stacks' and crystalline oxides' values were calculated beforehand in the DFT code, with the same PAW files. A threshold shift is the vacuum step of a blank, which is the same stack with a layer of HfO₂, less this stack's.", "check_against_measurements": "This method missed its check: for six elements, differences between mean shifts were 0.32 V off, where 0.25 was allowed and predicting no change gives 0.44. That supports a large change's direction, and not its size. The other quantities are unchecked. No measured shift was compared for Nb.", "limits": "There is no silicon channel, gate metal or fixed charge, and the layer was put at the interface by hand. The potentials have no explicit long-range electrostatics. PET-MAD's energies favour large dipoles more than r²SCAN's do, so it probably exaggerates differences between layers. The slab's free faces can set its gap. The melt's height is fixed by an assumed volume for each oxide, which the added thickness mostly repeats.", "note": "This is one small glass. Its step scatters from glass to glass by 0.6 to 1.2 V, depending on the layer, so only the mean of many is a prediction. A state's shares are as the DFT code divides it among the atoms, and another division would give other shares.", "zero_of_the_shifts": "The blank only adds HfO₂ to HfO₂, which should shift nothing, yet its vacuum step lies 0.26 ± 0.05 V from that of the stack with no layer, for an unknown cause. So the zero of these shifts is unsure by about that much, and those from the blank were mostly more negative than the measured ones. This layer's mean shift is negative from the blank and positive from the stack with no layer, so the calculation doesn't show which way it moves a threshold.", "threshold_shift_of_all_cells_V": {"mean": -0.196, "standard_error": 0.076, "cells": 127, "mean_from_the_stack_with_no_layer": 0.067}, "r2SCAN": {"vacuum_step_hafnia_less_silica_eV": -1.738, "slab_gap_eV": 2.975, "highest_filled_state_shares": {"O": 0.95, "Si": 0.0, "Hf": 0.05, "Ta": 0.0, "Nb": 0.0}, "lowest_empty_state_shares": {"O": 0.35, "Si": 0.0, "Hf": 0.04, "Ta": 0.16, "Nb": 0.45}, "threshold_shift_V": 0.567, "largest_force_left_eV_per_angstrom": 0.091, "dopants": {"Nb": {"effective_coordination_number": 5.7, "oxygen_bond_angstrom": 1.972, "share_of_its_oxygens_on_Si": 0.0, "share_of_its_oxygens_on_Hf": 0.67}, "Ta": {"effective_coordination_number": 4.81, "oxygen_bond_angstrom": 1.923, "share_of_its_oxygens_on_Si": 0.12, "share_of_its_oxygens_on_Hf": 0.52}}, "Si_O_Si_bridges": 46, "oxygens_on_one_Si": 4, "O_O_bonds": 0}, "structure_from_the_learned_potentials": {"cell_angstrom": [10.5, 10.5, 30.0], "elements": "O O O O O Si Si O O O O O O O Si O O Si O O O Si Si Si Si O O Si O O O Si O Si O O O O O O O Si O O O Si O Si O O Si Si O O Si O Si O O Si Si O O O Si O Si O O Si O Si Hf Hf Hf Hf Hf O O O O Hf O O Hf O Hf Hf Hf O O O O Hf O Hf O O O O O O O O O O O O O O O Hf Hf O Hf O Hf O O O Hf O Hf O O O O Hf O Hf O Hf Hf Hf O O O O O O O O O Hf Ta Nb O O Ta O O O O O Nb O O O Ta Ta O O O O O O O O Ta Ta O O", "tags": "1110111100111110000111101000101100000110110110000100000100101100011000012121212121222121221112221112222122112112122122121111221111112122122122111111111111111111111111111111", "positions_angstrom": [[5.894, 8.842, 11.401], [2.796, 10.193, 10.762], [2.222, 4.612, 10.139], [6.349, 4.383, 5.914], [7.17, 9.101, 9.241], [3.72, 5.934, 12.854], [2.072, 3.959, 11.603], [4.241, 6.841, 11.596], [3.03, 7.819, 6.267], [0.044, 4.913, 8.645], [9.711, 8.005, 9.734], [7.237, 7.231, 14.543], [7.516, 0.678, 10.809], [1.57, 8.427, 19.123], [2.755, 1.315, 10.364], [4.617, 9.996, 6.435], [5.6, 1.878, 5.921], [1.66, 4.864, 8.701], [2.139, 3.711, 7.669], [3.465, 4.441, 12.273], [7.354, 8.576, 17.459], [6.528, 6.005, 13.738], [2.518, 9.736, 9.171], [7.954, 4.515, 6.179], [5.755, 7.215, 11.185], [3.749, 8.804, 8.616], [10.024, 2.492, 7.6], [2.183, 3.877, 6.048], [6.55, 2.957, 10.022], [4.959, 3.397, 7.994], [1.362, 1.178, 15.311], [0.762, 6.127, 13.216], [3.728, 3.622, 5.618], [8.817, 10.15, 6.315], [9.662, 0.844, 5.583], [1.021, 2.878, 5.453], [1.15, 9.013, 8.613], [0.023, 7.391, 12.342], [6.201, 6.768, 9.673], [2.187, 6.271, 8.106], [0.811, 4.726, 12.327], [7.818, 2.296, 10.762], [5.723, 0.973, 8.393], [10.363, 10.044, 10.675], [2.337, 0.871, 8.803], [6.803, 7.678, 8.466], [1.872, 5.429, 5.639], [10.202, 9.527, 9.097], [5.679, 7.827, 7.297], [0.106, 5.752, 14.672], [5.149, 3.364, 6.366], [10.038, 2.383, 5.972], [9.385, 9.998, 7.816], [8.171, 4.303, 7.794], [5.798, 0.552, 6.811], [4.187, 2.053, 10.251], [9.48, 3.697, 8.542], [8.848, 3.365, 5.432], [7.93, 2.786, 12.303], [4.233, 8.568, 7.102], [7.234, 9.574, 10.804], [9.095, 2.923, 9.941], [7.244, 10.468, 6.432], [8.555, 5.945, 5.662], [9.135, 7.288, 6.382], [1.91, 2.336, 11.338], [5.337, 2.352, 9.164], [8.223, 7.359, 7.74], [0.26, 7.228, 6.559], [1.817, 6.752, 6.595], [8.934, 8.699, 5.58], [9.833, 8.469, 11.284], [0.899, 1.394, 24.131], [7.793, 6.405, 18.602], [3.494, 3.144, 23.046], [10.49, 8.377, 20.492], [8.742, 6.644, 23.023], [6.13, 7.441, 19.294], [2.377, 4.892, 22.751], [0.668, 3.302, 16.483], [7.622, 4.895, 22.738], [2.597, 3.161, 19.319], [4.864, 3.148, 24.52], [7.307, 10.138, 24.556], [6.159, 1.392, 24.142], [9.001, 10.108, 20.791], [3.495, 6.646, 23.044], [10.489, 5.331, 16.668], [8.74, 10.144, 23.022], [2.051, 3.141, 24.567], [8.865, 6.67, 20.428], [5.955, 3.371, 17.062], [3.755, 6.509, 17.488], [6.159, 4.894, 24.14], [10.109, 3.143, 24.498], [0.903, 4.891, 24.133], [1.048, 10.253, 20.593], [2.33, 6.567, 13.41], [9.14, 4.632, 18.488], [4.904, 1.4, 22.561], [4.904, 8.394, 22.56], [7.308, 6.644, 24.554], [2.05, 6.644, 24.56], [6.787, 0.812, 17.517], [7.623, 8.393, 22.735], [10.151, 1.397, 22.541], [1.254, 4.844, 18.739], [6.616, 4.809, 18.997], [10.152, 8.398, 22.543], [4.047, 8.986, 18.716], [9.83, 0.085, 16.907], [6.16, 8.391, 24.138], [7.973, 10.218, 18.937], [7.307, 3.145, 24.556], [0.903, 8.395, 24.131], [9.049, 3.188, 20.915], [3.492, 10.147, 23.043], [4.863, 10.147, 24.515], [2.8, 3.629, 14.529], [2.048, 10.144, 24.564], [2.46, 6.476, 19.171], [1.963, 9.932, 17.269], [5.091, 1.361, 20.483], [6.322, 10.1, 20.116], [10.11, 6.645, 24.497], [4.863, 6.645, 24.519], [1.029, 3.208, 20.655], [4.967, 8.485, 20.499], [3.864, 4.856, 19.375], [10.255, 4.81, 20.343], [3.585, 7.041, 20.789], [7.577, 3.057, 18.268], [8.74, 3.145, 23.023], [10.309, 1.539, 20.432], [2.376, 1.396, 22.748], [10.151, 4.892, 22.545], [3.707, 2.824, 20.937], [2.378, 8.398, 22.75], [4.902, 4.898, 22.56], [3.777, 1.287, 18.9], [10.107, 10.15, 24.497], [7.623, 1.393, 22.745], [7.275, 4.649, 14.214], [5.173, 7.952, 17.397], [8.19, 8.329, 15.694], [5.864, 0.519, 15.922], [7.528, 9.96, 15.171], [5.086, 9.32, 15.959], [5.0, 4.826, 17.791], [8.523, 2.902, 16.19], [3.343, 3.601, 17.342], [3.7, 10.15, 20.905], [1.041, 6.957, 17.186], [4.202, 1.37, 15.857], [2.446, 10.357, 19.181], [6.55, 2.343, 19.779], [8.355, 8.882, 11.802], [8.846, 6.542, 16.826], [0.474, 8.829, 17.227], [7.852, 2.83, 14.197], [6.155, 6.196, 16.976], [10.072, 8.505, 15.532], [6.731, 6.338, 12.167], [1.32, 1.469, 18.865], [8.95, 1.498, 18.883], [0.902, 6.541, 20.634], [9.451, 1.722, 14.196], [9.586, 8.739, 18.653], [10.164, 1.665, 15.938], [2.646, 2.547, 15.852], [4.914, 5.939, 13.985], [6.428, 1.738, 14.463]]}, "structure_after_r2SCAN": {"cell_angstrom": [10.5, 10.5, 30.0], "elements": "O O O O O Si Si O O O O O O O Si O O Si O O O Si Si Si Si O O Si O O O Si O Si O O O O O O O Si O O O Si O Si O O Si Si O O Si O Si O O Si Si O O O Si O Si O O Si O Si Hf Hf Hf Hf Hf O O O O Hf O O Hf O Hf Hf Hf O O O O Hf O Hf O O O O O O O O O O O O O O O Hf Hf O Hf O Hf O O O Hf O Hf O O O O Hf O Hf O Hf Hf Hf O O O O O O O O O Hf Ta Nb O O Ta O O O O O Nb O O O Ta Ta O O O O O O O O Ta Ta O O", "tags": "1110111100111110000111101000101100000110110110000100000100101100011000012121212121222121221112221112222122112112122122121111221111112122122122111111111111111111111111111111", "positions_angstrom": [[5.838, 8.898, 11.356], [2.784, 10.196, 10.759], [2.235, 4.603, 10.126], [6.349, 4.383, 5.914], [7.164, 9.111, 9.232], [3.659, 5.989, 12.797], [2.06, 3.978, 11.594], [4.168, 6.897, 11.538], [3.03, 7.819, 6.267], [0.044, 4.913, 8.645], [9.684, 8.024, 9.72], [7.023, 7.493, 14.416], [7.496, 0.716, 10.814], [1.281, 8.757, 18.964], [2.743, 1.318, 10.364], [4.617, 9.996, 6.435], [5.6, 1.878, 5.921], [1.66, 4.864, 8.701], [2.139, 3.711, 7.669], [3.465, 4.477, 12.239], [7.074, 8.878, 17.271], [6.438, 6.174, 13.679], [2.515, 9.741, 9.167], [7.954, 4.515, 6.179], [5.678, 7.277, 11.126], [3.749, 8.804, 8.616], [10.024, 2.492, 7.6], [2.183, 3.877, 6.048], [6.534, 2.978, 9.981], [4.959, 3.397, 7.994], [1.121, 1.451, 15.25], [0.713, 6.188, 13.145], [3.728, 3.622, 5.618], [8.817, 10.15, 6.315], [9.662, 0.844, 5.583], [1.021, 2.878, 5.453], [1.15, 9.013, 8.613], [-0.004, 7.448, 12.289], [6.152, 6.783, 9.646], [2.187, 6.271, 8.106], [0.788, 4.774, 12.274], [7.795, 2.331, 10.726], [5.723, 0.973, 8.393], [10.339, 10.068, 10.664], [2.329, 0.875, 8.8], [6.803, 7.678, 8.466], [1.872, 5.429, 5.639], [10.202, 9.527, 9.097], [5.679, 7.827, 7.297], [-0.008, 5.89, 14.582], [5.149, 3.364, 6.366], [10.038, 2.383, 5.972], [9.385, 9.998, 7.816], [8.171, 4.303, 7.794], [5.798, 0.552, 6.811], [4.18, 2.045, 10.252], [9.48, 3.697, 8.542], [8.848, 3.365, 5.432], [7.843, 2.938, 12.225], [4.233, 8.568, 7.102], [7.198, 9.612, 10.784], [9.097, 2.915, 9.931], [7.244, 10.468, 6.432], [8.555, 5.945, 5.662], [9.135, 7.288, 6.382], [1.906, 2.349, 11.34], [5.318, 2.348, 9.155], [8.223, 7.359, 7.74], [0.26, 7.228, 6.559], [1.817, 6.752, 6.595], [8.934, 8.699, 5.58], [9.793, 8.515, 11.261], [0.525, 1.727, 23.916], [7.5, 6.751, 18.416], [3.119, 3.477, 22.831], [10.187, 8.688, 20.311], [8.368, 6.977, 22.808], [5.844, 7.778, 19.116], [2.003, 5.225, 22.536], [0.436, 3.57, 16.418], [7.248, 5.228, 22.523], [2.271, 3.478, 19.115], [4.49, 3.481, 24.304], [6.932, 10.471, 24.341], [5.784, 1.725, 23.927], [8.666, 10.436, 20.58], [3.12, 6.978, 22.828], [10.253, 5.597, 16.569], [8.366, 10.476, 22.807], [1.677, 3.474, 24.352], [8.54, 6.982, 20.282], [5.707, 3.73, 16.883], [3.496, 6.815, 17.292], [5.785, 5.226, 23.924], [9.734, 3.476, 24.283], [0.529, 5.224, 23.918], [0.722, 10.585, 20.406], [2.275, 6.63, 13.346], [8.843, 4.962, 18.302], [4.53, 1.733, 22.346], [4.53, 8.727, 22.344], [6.933, 6.977, 24.339], [1.675, 6.977, 24.345], [6.452, 1.07, 17.312], [7.249, 8.726, 22.52], [9.777, 1.73, 22.326], [0.947, 5.159, 18.53], [6.327, 5.144, 18.861], [9.777, 8.731, 22.328], [3.749, 9.302, 18.505], [9.534, 0.291, 16.796], [5.786, 8.724, 23.923], [7.646, 10.506, 18.735], [6.933, 3.478, 24.341], [0.529, 8.728, 23.916], [8.694, 3.512, 20.682], [3.118, 10.48, 22.827], [4.489, 10.48, 24.299], [2.478, 3.922, 14.391], [1.674, 10.477, 24.348], [2.161, 6.792, 18.95], [1.682, 10.21, 17.094], [4.756, 1.68, 20.276], [5.987, 10.43, 19.919], [9.736, 6.978, 24.282], [4.489, 6.978, 24.304], [0.686, 3.527, 20.441], [4.648, 8.808, 20.291], [3.548, 5.183, 19.196], [9.926, 5.136, 20.158], [3.253, 7.379, 20.577], [7.292, 3.397, 18.115], [8.366, 3.478, 22.808], [9.969, 1.859, 20.226], [2.001, 1.729, 22.533], [9.777, 5.225, 22.33], [3.36, 3.145, 20.724], [2.004, 8.73, 22.535], [4.527, 5.231, 22.345], [3.457, 1.603, 18.688], [9.733, 10.482, 24.281], [7.248, 1.726, 22.53], [7.278, 4.896, 14.181], [4.89, 8.276, 17.189], [7.981, 8.623, 15.52], [5.603, 0.77, 15.69], [7.279, 10.235, 14.98], [4.811, 9.571, 15.701], [4.738, 5.154, 17.648], [8.286, 3.119, 16.119], [3.094, 3.908, 17.178], [3.357, 10.473, 20.693], [0.81, 7.242, 17.046], [3.96, 1.668, 15.645], [2.126, 10.676, 18.999], [6.213, 2.647, 19.567], [8.315, 8.918, 11.785], [8.623, 6.879, 16.673], [0.2, 9.102, 17.07], [7.696, 3.043, 14.093], [5.91, 6.521, 16.832], [9.861, 8.775, 15.338], [6.66, 6.415, 12.106], [0.989, 1.779, 18.649], [8.635, 1.795, 18.668], [0.59, 6.852, 20.416], [9.277, 1.935, 14.169], [9.286, 8.985, 18.493], [9.937, 1.927, 15.92], [2.411, 2.83, 15.712], [4.837, 6.022, 13.942], [6.198, 2.037, 14.302]]}, "run_times": ["melt and quench of 2 cells with the learned potential PET-MAD, 64 runs (172 atoms): 3,466 to 6,627 s each on 4 vCPUs (AMD EPYC, Intel Xeon).", "r²SCAN relaxation, 128 runs (172 atoms): 137 to 808 s each on 16 vCPUs (AMD EPYC, Intel Xeon).", "HSE06 single point, 4 runs (172 atoms): 474 to 618 s each on 16 vCPUs (AMD EPYC)."]}